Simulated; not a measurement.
{"formula": "RbLi6OsO6", "space_group": "R-3m", "property": "altermagnetism and spin splitting", "method": {"name": "r²SCAN", "program": "dft", "known_error": "Its classing of a given order agreed with a second analysis for all 137 antiferromagnets in our tests, so it is as sure as the calculated order and structure."}, "notes": ["In the calculated order, spins are opposed in all of the Os–Os pairs at 5.31 Å and in none at 6.73 Å. The real crystal's pattern can be another.", "The values leave out spin–orbit coupling.", "The remaining notes are on the crystal's structure and ground state.", "With spin–orbit coupling a gap in r²SCAN is usually too narrow, so it needn't be nearer the real one than the gap without.", "The magnetic orders were compared without spin–orbit coupling, which is strong on Os, and can change which is lowest.", "r²SCAN can choose the wrong magnetic order, or give one to a crystal that really has none."], "caution": "The crystal's structure or ground state is in some doubt; see the notes after the results.", "structure": {"cell": {"a": 8.208, "c": 7.168}, "sites": [["Rb", "3a", 0, 0, 0], ["Li", "18g", 0.3401, 0, 0.5], ["Os", "3b", 0, 0, 0.5], ["O", "18h", 0.1175, 0.8825, 0.6534]], "relaxed_in": "r²SCAN", "starting_structure": "a calculated one, made by putting other elements into a structure from the Materials Project or the Crystallography Open Database and relaxing it with the learned potential PET-OMat"}, "values": {"is_altermagnet": false, "largest_spin_moment_within_a_sphere_μB": 1.47}, "ground_state": {"method": "r²SCAN", "program": "dft", "energy_above_hull_meV_per_atom": 0, "magnetic_order": "antiferromagnetic"}, "notes_on_the_results": {"notes": ["It isn't an altermagnet, since a translation takes one spin's atoms to the other's, which makes the two spins' bands the same at every k-point. None of the orders that were searched is one.", "The remaining notes are on the crystal's structure and ground state.", "Without a U, the gap in r²SCAN of a compound with moments on an open d shell can be several times too narrow."]}}